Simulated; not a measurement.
{"formula": "TlFe(SO4)2", "space_group": "R-3", "property": "magnetic ordering temperature, exchange couplings and magnons", "method": {"name": "r²SCAN+U (U = 2.5 eV on Fe) fit to collinear orders' energies, with a classical Monte Carlo", "program": "The DFT code and UppASD 6.0.2", "known_error": "On oxides and fluorides with a U it was mostly too low, and came within a quarter of the measured ordering temperature for 7 of 9 in our first test but only 1 of 11 in a second, where it gave 0.1 to 2 times the measured one, and it was far too high for a ferromagnetic iodide."}, "notes": ["These values belong to the calculated collinear order, which may well not be the real one, and another order would have others.", "The couplings are from the energies of collinear orders, with the relaxed crystal held. 6 runs were made, in cells of up to 24 atoms. The k-meshes have 30 to 49 points.", "The model leaves out anisotropy, which can hold a collinear order against a small gain.", "The Curie–Weiss temperature is much rougher than an ordering temperature, and can have the wrong sign where couplings compete.", "A coupling's neighbours are the number of such pairs that an atom of its first site has, on average.", "With the same couplings, quantum spins S would have mean-field and Curie–Weiss temperatures (S + 1)/S times as large as these classical ones.", "With a U the couplings and magnons may still be too strong. Classical spins order too low, which can hide that in the temperature.", "The values leave out spin–orbit coupling.", "The remaining notes are on the crystal's structure and ground state.", "In our tests on oxides, the gap in r²SCAN with a U missed measured ones by 0.5 eV on average, and was about as often too wide as too narrow.", "r²SCAN+U can choose the wrong magnetic order, or give one to a crystal that really has none."], "caution": "Some of these results are doubtful; see the notes after them.", "values": {"neel_temperature_K": null, "mean_field_temperature_K": null, "curie_weiss_temperature_K": -24, "model_keeps_the_order": false, "magnon_bandwidth_meV": null, "mean_spins_with_what_they_induce_μB": {"Fe": 5.0}, "chief_couplings": [{"pair": "Fe–Fe", "distance_Å": 4.85, "neighbours": 6, "spins": "67% opposed", "J_meV": -1.05}]}, "structure": {"cell": {"a": 4.849, "c": 24.737}, "sites": [["Tl", "3a", 0, 0, 0], ["Fe", "3b", 0, 0, 0.5], ["S", "6c", 0, 0, 0.2347], ["O", "6c", 0, 0, 0.2935], ["O", "18f", 0.0287, 0.3972, 0.8811]], "relaxed_in": "r²SCAN+U (U = 2.5 eV on Fe)", "starting_structure": "a calculated one from the Alexandria database"}, "ground_state": {"method": "r²SCAN+U", "program": "dft", "energy_above_hull_meV_per_atom": 0, "magnetic_order": "antiferromagnetic"}, "notes_on_the_results": {"notes": ["They are fitted to E = −Σ J e·e over pairs of unit vectors, so a positive J favours parallel spins. There are 2 couplings, out to 8.7 Å, which take in those of longer bonds. Of the couplings, 1 is too small to tell from none, and taken as none. The fit has no separate term for one bond within that reach, at 8.40 Å, so its coupling is either missing or taken in by others. The fit misses the energies by 0.01 meV per spin, where those energies span 4.2 meV per spin.", "All of one atom's couplings add up to: Fe +2.10 meV. In such a sum each counts as positive where it favours this order. In the model, parallel spins lie 4.2 meV per spin above this order, with the structure held.", "Cooled in UppASD, the model ends in a spiral or canted state, 0.52 meV per spin below this order. That gain is 33.3% of the cooled state's energy. In that state the Fe–Fe pairs at 4.85 Å that are parallel in this order have a mean cosine of −0.50, and the Fe–Fe pairs at 4.85 Å that are opposed in this order have a mean cosine of −0.50.", "In a classical Monte Carlo (UppASD) the cooled state orders at 3.7 K, against 12 K in mean field. Since that state isn't the collinear order that was calculated, neither of its temperatures is given as a value. In one direction its order has next to no stiffness, since its layers or chains are hardly coupled or since couplings cancel, and a lone layer or chain of such spins never quite orders. So the Monte Carlo's figure is only an estimate: the temperature at which the order spreads across the finite sample that was simulated, or across one of its layers. Whether and where the real crystal orders would depend on its anisotropy and on quantum fluctuations, which are left out."]}, "run_times": {"this_property": ["r²SCAN+U single point, 6 runs (24 atoms, spin-polarised): from 9 s (49 k-points) to 20 s (36 k-points) on 16 vCPUs (Intel Xeon), summing to 83 s.", "UppASD, classical Heisenberg Monte Carlo temperature scan with the model's ground state (2 spins and 6 couplings per cell, supercells of some thousands of spins): 55 s on 16 vCPUs (AMD EPYC).", "Together these used 37 vCPU-minutes."]}}